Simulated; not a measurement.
{"material": "amorphous Mo₇₂Ti₁₆Y₁₂", "nominal_atomic_percent": {"Mo": 72.0, "Ti": 16.0, "Y": 12.0}, "how_its_cells_were_made": "The learned potential PET-MAD-S 1.6 cooled 6 melts of about 100 atoms (starting temperature 1900 to 2200 K) at 15 to 18 K/ps, with its pressure corrected to DFT's, to 45% of their starting temperature, and then to 300 K in a few ps. VASP, in r²SCAN at one k-point, without spin, then relaxed each glass's atoms and volume at 0 K. So fast a quench leaves more disorder than a real glass has, and the composition may really crystallise or unmix.", "cell": "Number 3 of 6. One cell's values scatter about the glass's.", "atoms_in_the_cell": {"Mo": 72, "Ti": 16, "Y": 12}, "structure": {"method": "A learned potential's quench, relaxed in r²SCAN by VASP.", "cubic_cell_side_angstrom": 12.147, "positions_angstrom": {"Mo": [[3.0, 1.93, 8.61], [6.71, 0.49, 1.74], [2.76, 11.46, 0.34], [8.29, 7.25, 1.71], [6.25, 3.5, 0.9], [3.01, 6.73, 1.67], [3.25, 6.84, 11.29], [2.87, 0.25, 3.05], [0.64, 11.72, 4.83], [7.68, 8.11, 4.48], [1.92, 11.88, 9.84], [5.1, 2.85, 10.2], [3.4, 1.57, 5.81], [1.98, 4.48, 2.68], [5.5, 8.85, 5.99], [7.65, 10.8, 11.21], [7.26, 7.91, 7.43], [8.34, 11.96, 8.94], [11.91, 1.25, 12.1], [9.57, 8.97, 2.96], [8.56, 5.74, 6.03], [9.26, 4.19, 8.76], [3.63, 4.15, 0.46], [1.72, 8.75, 0.13], [7.28, 5.63, 3.67], [9.35, 6.09, 11.1], [10.13, 6.22, 4.05], [11.48, 6.87, 6.8], [11.16, 1.23, 2.64], [2.56, 1.96, 11.2], [4.12, 2.49, 2.98], [9.79, 8.42, 6.03], [5.96, 11.62, 6.77], [11.78, 4.48, 9.16], [2.73, 9.28, 2.44], [0.44, 2.21, 9.67], [8.07, 10.15, 6.58], [5.15, 5.24, 10.82], [8.33, 0.58, 6.33], [10.78, 4.36, 6.49], [5.47, 1.95, 7.34], [1.02, 3.17, 7.02], [9.9, 11.87, 11.7], [10.86, 1.65, 5.38], [7.52, 2.13, 8.75], [6.11, 10.09, 8.87], [4.86, 10.95, 2.34], [8.12, 3.09, 6.08], [2.93, 4.14, 5.04], [5.71, 0.94, 4.53], [5.24, 11.03, 11.81], [0.38, 10.49, 11.06], [5.52, 6.3, 5.62], [9.7, 1.96, 10.41], [10.47, 1.85, 7.91], [0.25, 4.84, 4.59], [1.16, 4.28, 12.04], [7.14, 1.21, 11.35], [5.86, 6.26, 0.97], [9.06, 11.38, 1.87], [7.12, 3.07, 3.21], [11.55, 3.62, 2.08], [4.53, 1.41, 0.58], [5.29, 0.29, 9.66], [9.74, 3.64, 3.83], [8.55, 1.12, 3.78], [3.81, 4.23, 7.38], [5.61, 3.66, 5.31], [7.84, 4.05, 11.03], [9.48, 6.59, 8.48], [1.23, 1.97, 4.27], [3.41, 9.8, 10.23]], "Ti": [[10.0, 11.15, 4.4], [4.55, 8.69, 0.54], [3.61, 11.43, 7.82], [7.08, 9.55, 1.52], [0.95, 0.59, 7.17], [2.46, 4.52, 9.71], [10.73, 11.25, 6.79], [9.03, 2.2, 1.07], [1.75, 1.93, 1.49], [10.8, 4.04, 11.6], [1.44, 5.61, 7.23], [11.26, 11.88, 9.42], [5.3, 8.02, 3.24], [7.02, 10.71, 4.13], [4.73, 5.11, 3.03], [8.9, 4.93, 1.46]], "Y": [[6.55, 5.05, 8.24], [3.46, 10.51, 5.04], [0.11, 8.74, 4.4], [11.9, 6.58, 1.6], [0.27, 7.11, 10.12], [10.17, 8.89, 12.12], [6.89, 7.81, 10.66], [4.02, 7.5, 8.37], [9.65, 9.34, 9.08], [0.1, 10.83, 1.89], [1.01, 9.55, 7.83], [2.74, 7.04, 4.78]]}}, "density": {"method": "The volume that VASP's r²SCAN gave after the learned potential's quench.", "known_error": "Against 31 measured amorphous metals it was 3% high on average, and its root-mean-square error in a change was 9%.", "g_per_cm3": 8.1}, "resistivity": {"method": "Calculated by the Kubo–Greenwood formula, in r²SCAN without spin, by our plane-wave PAW DFT code, at 500 eV on a shifted 3×3×3 mesh. The formula's delta function is broadened to a half-width of 0.1 eV at 1/e of its height. The conductivity is averaged over the axes. The structure is VASP's relaxed one, with no thermal motion, so the temperature enters only by the Fermi function. Spin–orbit coupling, localisation beyond the cell, and a real sample's impurities, voids and surfaces are left out.", "known_error": "It narrowly missed our bar on 93 measured amorphous metals with under 40% of Mn, Fe and Co. It was about 10% low on average, and the root-mean-square error of the logarithm was 26% (32% among films), against 53% for one constant. By a split made afterwards, the 71 that are based on transition metals give 21% against 28%, with 83% of clearly different pairs in the right order, where our bar is 85%. All ten that measure over 300 µΩ cm came out at 0.4 to 0.7 of that. Only one of the 93 held nitrogen, and none was a boride or phosphide of an early transition metal.", "at_300_k_microohm_cm": 135.0, "at_other_broadenings_microohm_cm": {"0.05 eV": 138.0, "0.2 eV": 130.0, "0.4 eV": 124.0}, "notes_on_the_results": {"cautions": ["Among the checked alloys that were calculated at 100 to 200 µΩ cm, one constant did as well as this method (22%), so a small difference from another such alloy may not be real."]}}, "density_of_states": {"method": "Our sums over the same levels, in r²SCAN without spin, by our plane-wave PAW DFT code, each broadened by exp(−x²/s²) with s = 0.15 eV, and counting both spins.", "known_error": "It wasn't checked against measurements. A measured Sommerfeld coefficient is larger than the bare one, by the electrons' coupling to vibrations and spins.", "at_the_fermi_level_per_ev_and_atom": 0.9}, "run_times": ["r²SCAN ground state and Kubo–Greenwood sums in our DFT code (100 atoms): 403 s on 16 vCPUs (AMD EPYC)."]}